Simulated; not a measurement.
{"material": "amorphous SiO₂/largely crystalline HfO₂ with an oxide layer of 75% Ta and 25% Pm", "family": "dipole layers between amorphous silica and largely crystalline hafnia", "design": {"dopant": "Pm", "codopant": "Ta", "share": 75}, "added_cations_1e14_per_cm2": {"Pm": 1.81, "Ta": 5.44}, "method": "Learned potentials made this structure. NEP89 quenched the two films, and PET-MAD relaxed them, and then, with every mass set to 25 u, melted the middle of the stack at 5000 K, held it at 3200 K for 4.5 ps, cooled it to 1400 K in 9 ps and then to 100 K, and relaxed it. r²SCAN in our DFT code at 500 eV (PAW, Γ point, dipole correction) then relaxed it for up to 12 steps, towards 0.12 eV/Å. Atoms tagged 0 stayed where the potentials put them, and those tagged 2 moved as one body. The undoped stacks' and crystalline oxides' values were calculated beforehand in our DFT code, with the same PAW files. A threshold shift is the vacuum step of a blank, which is the same stack with a layer of HfO₂, less this stack's. The learned potential is poor for open 4f shells, so it melted La in place of Pm, and only the DFT relaxation tells the two apart. There Pm is trivalent, with its 4f electrons held in the core, so their levels are left out of the gap.", "check_against_measurements": "This method missed its check: for six elements, differences between mean shifts were 0.32 V off, where 0.25 was allowed and predicting no change gives 0.44. That supports a large change's direction, and not its size. The other quantities are unchecked. No measured shift was compared for Pm.", "limits": "There is no silicon channel, gate metal or fixed charge, and the layer was put at the interface by hand. The potentials have no explicit long-range electrostatics. PET-MAD's energies favour large dipoles more than r²SCAN's do, so it probably exaggerates differences between layers. The slab's free faces can set its gap. The melt's height is fixed by an assumed volume for each oxide, which the added thickness mostly repeats.", "note": "This is one small glass. Its step scatters from glass to glass by 0.6 to 1.2 V, depending on the layer, so only the mean of many is a prediction. A state's shares are as our DFT code divides it among the atoms, and another division would give other shares.", "caution": "Some of these results are doubtful; see the notes after them.", "zero_of_the_shifts": "The blank only adds HfO₂ to HfO₂, which should shift nothing, yet its vacuum step lies 0.26 ± 0.05 V from that of the stack with no layer, for an unknown cause. So the zero of these shifts is unsure by about that much, and those from the blank were mostly more negative than the measured ones. This layer's mean shift is negative from the blank and positive from the stack with no layer, so the calculation doesn't show which way it moves a threshold.", "threshold_shift_of_all_cells_V": {"mean": -0.23, "standard_error": 0.068, "cells": 128, "mean_from_the_stack_with_no_layer": 0.035}, "r2SCAN": {"vacuum_step_hafnia_less_silica_eV": -2.16, "slab_gap_eV": 3.484, "highest_filled_state_shares": {"Si": 0.03, "O": 0.94, "Hf": 0.0, "Ta": 0.01, "Pm": 0.02}, "lowest_empty_state_shares": {"Si": 0.0, "O": 0.35, "Hf": 0.08, "Ta": 0.57, "Pm": 0.0}, "threshold_shift_V": 0.185, "largest_force_left_eV_per_angstrom": 0.04, "dopants": {"Pm": {"effective_coordination_number": 4.71, "oxygen_bond_angstrom": 2.315, "share_of_its_oxygens_on_Si": 0.5, "share_of_its_oxygens_on_Hf": 0.3}, "Ta": {"effective_coordination_number": 5.52, "oxygen_bond_angstrom": 1.98, "share_of_its_oxygens_on_Si": 0.18, "share_of_its_oxygens_on_Hf": 0.57}}, "Si_O_Si_bridges": 43, "oxygens_on_one_Si": 10, "O_O_bonds": 0}, "structure_from_the_learned_potentials": {"cell_angstrom": [10.5, 10.5, 30.0], "elements": "Si Si O O O Si O Si Si O O Si O O Si O O O O O O Si O O Si Si Si Si O O O Si O O O O Si O Si O O O O O Si O O O Si O O Si O Si O O Si O O O Si O Si O O O O O Si O Si O O O O Hf O Hf O Hf O O Hf O Hf Hf O O Hf O O O Hf O Hf O Hf O O O Hf O Hf O Hf Hf O Hf O O O O O O O O O O O O Hf O O O O Hf Hf O O Hf O O O Hf Hf Hf O Hf O O Hf O O O O Ta Pm Ta Ta O O O Pm O O O Ta O O O O O Ta O O Ta O O O O", "tags": "01101100010001111011011010111101100111011111110010010011101000001100010021211111222212222112121221111122111221211121212122121212122221222111221111111111111111111111111111", "positions_angstrom": [[5.265, 9.789, 6.385], [7.614, 5.737, 9.502], [0.988, 6.615, 13.554], [4.364, 3.748, 6.79], [8.733, 5.212, 10.595], [1.824, 5.757, 12.526], [2.082, 4.79, 7.44], [4.171, 7.804, 8.398], [0.012, 1.104, 7.112], [2.938, 9.417, 12.121], [4.382, 6.175, 8.118], [0.307, 8.926, 6.12], [2.952, 1.602, 7.595], [8.992, 1.576, 12.536], [8.993, 8.966, 11.311], [5.108, 6.512, 15.662], [6.49, 6.228, 13.286], [5.263, 8.869, 7.762], [7.617, 2.32, 10.206], [8.244, 10.327, 10.799], [6.665, 4.502, 8.911], [3.775, 8.08, 11.536], [1.823, 2.934, 9.321], [0.81, 10.486, 6.224], [0.047, 2.079, 12.393], [8.231, 9.89, 6.357], [8.79, 7.655, 16.451], [6.592, 7.239, 12.017], [0.919, 5.487, 11.18], [1.244, 0.998, 12.123], [0.596, 0.721, 8.61], [6.548, 6.118, 14.916], [2.35, 4.371, 13.256], [3.448, 6.298, 5.749], [4.139, 8.991, 5.459], [7.913, 8.128, 12.193], [2.722, 0.495, 11.651], [6.413, 1.204, 12.216], [2.056, 1.378, 8.928], [7.166, 7.751, 19.099], [9.345, 8.174, 9.936], [0.598, 5.063, 18.924], [6.626, 6.602, 10.497], [5.38, 1.918, 17.469], [10.24, 4.604, 10.524], [3.831, 1.49, 12.23], [1.498, 8.148, 5.329], [10.365, 4.466, 8.917], [7.82, 1.236, 11.425], [6.758, 9.815, 5.699], [2.825, 8.132, 7.54], [6.278, 3.158, 9.753], [8.307, 6.558, 8.21], [2.994, 7.885, 5.932], [3.883, 8.13, 9.932], [2.801, 0.501, 10.038], [5.227, 2.329, 12.346], [8.932, 0.849, 6.749], [3.071, 6.72, 12.022], [9.318, 9.075, 5.431], [3.603, 5.219, 7.01], [0.397, 2.699, 7.002], [4.455, 2.186, 7.397], [5.073, 0.924, 6.56], [5.412, 3.386, 11.108], [10.386, 3.158, 11.222], [5.297, 2.321, 8.796], [10.45, 8.149, 7.539], [1.056, 3.74, 8.11], [5.27, 8.182, 12.112], [9.045, 8.014, 8.368], [8.076, 9.159, 7.79], [2.051, 5.766, 24.611], [6.912, 1.707, 15.577], [9.047, 5.766, 24.607], [8.997, 8.75, 19.268], [3.414, 2.131, 15.048], [3.84, 6.166, 20.576], [8.784, 9.108, 17.152], [7.31, 0.964, 20.653], [9.04, 2.957, 24.667], [2.046, 0.516, 24.617], [0.298, 1.808, 24.245], [0.302, 0.554, 22.661], [9.012, 3.568, 19.218], [9.053, 9.645, 23.147], [9.052, 0.517, 24.619], [0.297, 3.28, 22.859], [3.799, 7.056, 24.243], [5.612, 9.915, 20.887], [5.457, 7.312, 20.742], [5.548, 8.206, 24.67], [7.23, 6.209, 20.556], [5.544, 0.516, 24.603], [1.866, 8.997, 19.043], [7.306, 0.549, 22.661], [2.05, 4.394, 23.14], [7.257, 4.742, 19.243], [5.546, 1.961, 20.706], [2.016, 2.019, 20.984], [5.524, 3.461, 19.151], [4.427, 7.391, 18.386], [9.044, 4.391, 23.141], [7.285, 5.802, 22.661], [0.343, 6.273, 20.561], [3.766, 0.882, 20.553], [9.406, 4.135, 17.311], [5.542, 4.396, 23.144], [2.051, 2.958, 24.668], [9.023, 7.248, 20.736], [2.049, 8.208, 24.669], [9.068, 9.957, 21.011], [0.338, 2.462, 19.126], [8.92, 1.289, 17.143], [7.303, 8.526, 22.858], [8.99, 2.065, 20.801], [5.544, 5.764, 24.622], [7.405, 10.255, 19.075], [3.787, 0.547, 22.656], [9.262, 4.735, 20.91], [5.549, 9.638, 23.14], [5.541, 2.956, 24.668], [2.218, 7.338, 20.428], [3.8, 8.523, 22.85], [7.606, 7.269, 15.426], [3.794, 1.807, 24.237], [2.022, 3.489, 19.542], [3.796, 3.27, 22.842], [5.404, 4.681, 20.947], [7.298, 7.056, 24.245], [0.302, 8.526, 22.848], [0.303, 5.804, 22.656], [7.291, 3.276, 22.849], [0.231, 0.977, 20.614], [0.302, 7.06, 24.239], [2.05, 9.644, 23.142], [3.803, 5.8, 22.659], [5.207, 3.086, 15.673], [6.939, 4.579, 15.282], [8.95, 6.55, 17.643], [7.294, 1.81, 24.239], [9.054, 8.206, 24.671], [2.03, 4.79, 21.072], [3.558, 4.955, 18.947], [1.677, 9.71, 17.129], [3.987, 5.891, 17.101], [8.926, 3.053, 15.369], [0.235, 0.478, 16.825], [2.024, 3.339, 14.897], [10.284, 7.34, 15.821], [0.096, 10.288, 18.943], [10.3, 10.441, 15.16], [0.942, 8.746, 14.014], [3.792, 9.869, 19.15], [5.868, 9.717, 17.359], [5.373, 3.14, 13.693], [6.944, 0.852, 17.309], [2.117, 6.423, 17.109], [0.276, 7.718, 18.985], [5.339, 4.46, 17.34], [0.368, 2.706, 13.844], [0.658, 4.657, 15.64], [0.228, 5.782, 17.063], [3.64, 2.403, 19.153], [1.036, 2.098, 16.316], [5.575, 8.879, 19.096], [7.323, 2.286, 18.862], [3.341, 4.428, 15.906], [1.897, 10.01, 20.868], [10.264, 9.177, 12.22]]}, "structure_after_r2SCAN": {"cell_angstrom": [10.5, 10.5, 30.0], "elements": "Si Si O O O Si O Si Si O O Si O O Si O O O O O O Si O O Si Si Si Si O O O Si O O O O Si O Si O O O O O Si O O O Si O O Si O Si O O Si O O O Si O Si O O O O O Si O Si O O O O Hf O Hf O Hf O O Hf O Hf Hf O O Hf O O O Hf O Hf O Hf O O O Hf O Hf O Hf Hf O Hf O O O O O O O O O O O O Hf O O O O Hf Hf O O Hf O O O Hf Hf Hf O Hf O O Hf O O O O Ta Pm Ta Ta O O O Pm O O O Ta O O O O O Ta O O Ta O O O O", "tags": "01101100010001111011011010111101100111011111110010010011101000001100010021211111222212222112121221111122111221211121212122121212122221222111221111111111111111111111111111", "positions_angstrom": [[5.265, 9.789, 6.385], [7.589, 5.753, 9.489], [1.024, 6.838, 13.523], [4.364, 3.748, 6.79], [8.698, 5.237, 10.591], [1.771, 5.921, 12.479], [2.082, 4.79, 7.44], [4.171, 7.804, 8.398], [0.012, 1.104, 7.112], [2.864, 9.476, 12.148], [4.382, 6.175, 8.118], [0.307, 8.926, 6.12], [2.952, 1.602, 7.595], [8.976, 1.596, 12.478], [8.938, 9.03, 11.274], [4.914, 6.813, 15.499], [6.38, 6.396, 13.239], [5.263, 8.869, 7.762], [7.584, 2.347, 10.211], [8.09, 10.343, 10.801], [6.665, 4.502, 8.911], [3.733, 8.17, 11.507], [1.824, 2.935, 9.316], [0.81, 10.486, 6.224], [-0.009, 2.173, 12.418], [8.231, 9.89, 6.357], [8.627, 8.017, 16.37], [6.543, 7.35, 11.942], [0.839, 5.63, 11.161], [1.242, 1.113, 12.243], [0.596, 0.721, 8.61], [6.405, 6.41, 14.863], [2.217, 4.508, 13.206], [3.448, 6.298, 5.749], [4.139, 8.991, 5.459], [7.909, 8.15, 12.169], [2.689, 0.578, 11.7], [6.399, 1.359, 12.302], [2.056, 1.378, 8.928], [6.987, 8.24, 18.961], [9.329, 8.215, 9.931], [0.368, 5.563, 18.816], [6.594, 6.659, 10.449], [5.196, 2.352, 17.406], [10.22, 4.667, 10.512], [3.827, 1.534, 12.279], [1.498, 8.148, 5.329], [10.365, 4.466, 8.917], [7.761, 1.277, 11.433], [6.758, 9.815, 5.699], [2.825, 8.132, 7.54], [6.255, 3.176, 9.745], [8.307, 6.558, 8.21], [2.994, 7.885, 5.932], [3.818, 8.196, 9.905], [2.771, 0.552, 10.093], [5.178, 2.45, 12.35], [8.932, 0.849, 6.749], [3.087, 6.776, 11.972], [9.318, 9.075, 5.431], [3.603, 5.219, 7.01], [0.397, 2.699, 7.002], [4.455, 2.186, 7.397], [5.073, 0.924, 6.56], [5.356, 3.438, 11.065], [10.408, 3.236, 11.229], [5.297, 2.321, 8.796], [10.45, 8.149, 7.539], [1.056, 3.74, 8.11], [5.25, 8.337, 12.016], [9.045, 8.014, 8.368], [8.076, 9.159, 7.79], [1.839, 6.386, 24.502], [6.716, 2.12, 15.465], [8.834, 6.386, 24.499], [8.793, 9.265, 19.196], [3.273, 2.418, 15.056], [3.648, 6.693, 20.447], [8.709, 9.49, 17.051], [7.123, 1.488, 20.52], [8.828, 3.576, 24.558], [1.833, 1.135, 24.508], [0.086, 2.427, 24.136], [0.09, 1.174, 22.553], [8.818, 4.1, 19.135], [8.841, 10.265, 23.039], [8.839, 1.137, 24.51], [0.085, 3.9, 22.75], [3.587, 7.675, 24.135], [5.412, 10.465, 20.769], [5.248, 7.87, 20.602], [5.336, 8.825, 24.562], [7.028, 6.737, 20.432], [5.332, 1.135, 24.495], [1.669, 9.504, 18.977], [7.094, 1.168, 22.552], [1.837, 5.013, 23.031], [7.049, 5.24, 19.143], [5.362, 2.499, 20.589], [1.827, 2.574, 20.893], [5.351, 3.95, 19.042], [4.258, 7.846, 18.22], [8.832, 5.011, 23.033], [7.072, 6.422, 22.552], [0.132, 6.806, 20.442], [3.574, 1.407, 20.433], [9.203, 4.519, 17.196], [5.33, 5.015, 23.035], [1.839, 3.578, 24.559], [8.796, 7.802, 20.664], [1.837, 8.828, 24.561], [8.862, 10.533, 20.902], [0.138, 3.003, 19.048], [8.727, 1.643, 16.934], [7.091, 9.146, 22.75], [8.783, 2.624, 20.702], [5.332, 6.383, 24.513], [7.199, 10.736, 18.96], [3.574, 1.166, 22.547], [9.033, 5.315, 20.812], [5.337, 10.257, 23.032], [5.329, 3.576, 24.559], [2.046, 7.876, 20.316], [3.588, 9.142, 22.742], [7.393, 7.608, 15.412], [3.582, 2.426, 24.128], [1.827, 4.008, 19.455], [3.584, 3.89, 22.734], [5.208, 5.245, 20.843], [7.086, 7.675, 24.137], [0.09, 9.146, 22.74], [0.091, 6.423, 22.548], [7.079, 3.896, 22.74], [0.036, 1.529, 20.493], [0.089, 7.679, 24.13], [1.838, 10.264, 23.033], [3.591, 6.419, 22.551], [5.02, 3.448, 15.58], [6.83, 4.893, 15.268], [8.832, 6.952, 17.582], [7.082, 2.429, 24.131], [8.842, 8.825, 24.562], [1.821, 5.354, 20.959], [3.362, 5.45, 18.841], [1.46, 9.986, 17.02], [3.784, 6.281, 16.966], [8.777, 3.392, 15.328], [0.009, 0.716, 16.651], [1.845, 3.58, 14.864], [10.063, 7.651, 15.634], [-0.079, 10.806, 18.831], [10.187, 10.65, 14.972], [0.843, 8.955, 13.914], [3.599, 10.366, 19.041], [5.696, 10.15, 17.221], [5.216, 3.398, 13.618], [6.749, 1.296, 17.189], [1.894, 6.783, 16.954], [0.066, 8.265, 18.977], [5.145, 4.892, 17.24], [0.172, 2.899, 13.85], [0.444, 4.916, 15.513], [0.042, 6.119, 16.884], [3.436, 2.905, 19.041], [0.842, 2.346, 16.258], [5.363, 9.351, 18.966], [7.175, 2.772, 18.722], [3.114, 4.753, 15.859], [1.711, 10.579, 20.78], [10.22, 9.326, 12.143]]}, "notes_on_the_results": {"known_limit": "Where our DFT code holds a lanthanide's 4f shell in the core, it uses pslibrary's PAW files with an added f projector. That projector was set by agreement with VASP, so a repeat in VASP isn't wholly independent. "}, "run_times": ["melt and quench of 2 cells with the learned potential PET-MAD, 64 runs (170 atoms): 2,063 to 6,745 s each on 4 vCPUs (AMD EPYC, Intel Xeon).", "r²SCAN relaxation in our DFT code, 128 runs (170 atoms): 132 to 729 s each on 16 vCPUs (AMD EPYC, Intel Xeon).", "HSE06 single point in our DFT code, 4 runs (170 atoms): 686 to 1,830 s each on 16 vCPUs (AMD EPYC, Intel Xeon)."]}